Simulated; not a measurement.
{"formula": "CaYRu2In4", "space_group": "Amm2", "property": "Bader charges", "method": {"name": "r²SCAN, with Bader's analysis of the density", "program": "our DFT code", "known_error": "In our tests on over 100 crystals, our DFT code's and VASP's mean charges of an element differed by 0.01 e in the median, and by about 0.3 e at most, in perchlorates, where our DFT code's match a calculation with all the electrons."}, "notes": ["Sites are numbered by element in the order of the structure's list, and are given only where an element's atoms differ by 0.05 e or more.", "A Bader charge is not an oxidation state: in a salt it's usually smaller, and in an alloy it also counts how the atoms share the space.", "Our own script averages the atoms' charges, and gives any maximum of the density on a bond between two like atoms of a non-metal or metalloid to those atoms.", "Electrons between the atoms, as in an electride, count as an atom's unless the density has a maximum there."], "caution": "The crystal's structure or ground state is in some doubt; see the notes after the results.", "values": {"mean_charges_e": {"Ca": 1.34, "Y": 1.63, "Ru": -1.22, "In": -0.13}, "charges_of_unlike_sites_e": {"Ru1": -1.12, "Ru2": -1.33}, "mean_basin_volumes_Å3": {"Ca": 13.9, "Y": 16.8, "Ru": 24.0, "In": 24.2}}, "structure": {"cell": {"a": 8.588, "b": 3.94, "c": 10.377}, "sites": [["Ca", "2a", 0, 0, 0], ["Y", "2b", 0.5, 0, 0.1317], ["Ru", "2a", 0, 0, 0.28], ["Ru", "2b", 0.5, 0, 0.8409], ["In", "4c", 0.2052, 0, 0.7088], ["In", "4c", 0.2932, 0, 0.4157]], "relaxed_in": "r²SCAN", "starting_structure": "a calculated one from the Open Quantum Materials Database"}, "ground_state": {"method": "r²SCAN", "program": "our DFT code", "energy_above_hull_meV_per_atom": 101, "magnetic_order": "ferromagnetic", "kind_of_order_is_decided_in_this_method": false}, "notes_on_the_results": {"notes": ["The remaining notes are on the crystal's structure and ground state.", "The magnetic order is undecided, since the lowest states are too close to rank with confidence. DFT often gives a metal weak moments that the real one lacks, so this one's may not be real.", "The ground state leaves out spin–orbit coupling, which is strong on Ru, and can change or remove the moments, and with them the order and any gap."]}, "run_times": {"this_property": ["Our DFT code, r²SCAN single point with Bader charges (8 atoms, 576 k-points, spin-polarised): 48 s on 16 vCPUs (AMD EPYC)."]}}